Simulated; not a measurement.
{"material": "Fm-3m Pd(100) on Cmcm ZrSi₂(021)", "family": "joints between two conductors", "design": {"substrate": "ZrSi2", "film": "Pd", "fit": 1}, "method": "One abrupt interface between two stoichiometric slabs in vacuum, at 0 K, with the film strained to the substrate. Indices are on the axes of each space group's standard setting. Each crystal was relaxed beforehand in r²SCAN+rVV10 in VASP. The learned potential PET-MAD ranked its faces and endings, and with D3 chose the arrangement, and but for magnetic metals and some other magnets set the film's thinning and inner displacements and each slab's far face, which DFT holds as they are. r²SCAN+rVV10 in our DFT code (PAW, 480 eV, dipole correction) relaxed up to 6 Å on each side of the interface, and the same atoms of each slab alone, for up to three pairs of endings. The values are those of the pair with the highest work of separation less the cost of its two cuts, which is the potential's less what the bare slabs gain in DFT.", "check_against_measurements": {"summary": "The works were compared with published values for 30 pairs. The 6 pairs of solid elements, whose values rest on estimated surface energies, were 0.27 J/m² off (root mean square), but the 24 of a metal on a carbide, nitride or boride, mostly measured as liquid drops and then raised by 28% (the median by which the solid metals' calculated surface energies exceed their liquids' measured surface tensions), were 1.3 J/m² too high on average, and their differences hardly beat predicting none (1.15 against 1.26 J/m²). The work functions of 41 faces, nearly all of elements, were 0.31 eV off, and 0.11 eV too low on average. Works between other compounds, and the distance, are unchecked. About a fifth of the library was added after this comparison: most of its magnets, ordered alloys and semimetals, every crystal of over 24 atoms, and those with Pr, Nd or a noble gas.", "properties": {"work of separation": {"bar": "missed, with an error in a change of 1.18 J/m², against a bar of 0.45 and 1.44 for predicting no change", "least_change_taken_as_resolved": "1.45 J/m²"}, "contact potential": {"bar": "missed, with an error in a change of 0.41 eV, against a bar of 0.30 and 0.82 for predicting no change", "least_change_taken_as_resolved": "0.45 eV"}}}, "warnings": ["Nothing tests how far the two crystals would react in time, or whether this interface could be grown. Other faces, endings or oxygen contents can give very different values."], "caution": "Some of these results are doubtful; see the notes after them.", "substrate": {"formula": "ZrSi2", "space_group": "Cmcm", "lattice_lengths_A": [3.682, 14.811, 3.664], "face": "(021)", "cells_in_the_ending": 1, "outer_planes_before_relaxing": "Si, Si at 0.3 Å, Zr₂ at 1.2 Å, Si at 2.0 Å", "on_the_relaxed_bare_face": "each element's outermost atom lies at a depth of 0.0 Å for Si and 1.1 Å for Zr", "bare_work_function_eV": 4.88}, "film": {"formula": "Pd", "space_group": "Fm-3m", "lattice_lengths_A": [3.897, 3.897, 3.897], "face": "(100)", "cells_in_the_ending": 1, "outer_planes_before_relaxing": "Pd, Pd at 1.9 Å", "note": "The lattice lengths are the unstrained crystal's, and the bare levels the strained film's.", "bare_work_function_eV": 5.18}, "fit": "12 cells of Pd(100) on 3 of ZrSi₂(021), with [051] along [31-2], in 91.3 Å² and 144 atoms; the film is strained by +0.2% and −0.1% in the plane and +0.0% along its normal", "values": {"work_of_separation_J_per_m2": 4.26, "shortest_distance_across_A": 2.21, "contact_potential_eV": 0.31}, "standard_errors": {}, "definitions": {"work_of_separation_J_per_m2": "The energy to part the interface into two relaxed slabs, with the film still strained.", "shortest_distance_across_A": "The shortest distance between an atom of the substrate and one of the film.", "contact_potential_eV": "The film's work function less the substrate's, on the bare faces that join."}, "search": ["the learned potential PET-MAD, with D3's dispersion, relaxed 32 placings, and has a work of separation of 4.45 J/m² for this one", "ZrSi₂ ends, before relaxing and in one cell of its face, in Si, Si at 0.3 Å, Zr₂ at 1.2 Å, Si at 2.0 Å"], "other_endings": [], "bonding": "shortest distance across 2.21 Å (Pd–Si, the film's atom first); contacts within 1.17 times their covalent radii and 0.7 Å of both atoms' shortest: Pd–Si 20.8 per nm² at 2.21–2.55 Å, Pd–Zr 7.7 per nm² at 2.75–2.98 Å", "structure": {"cell_A": [[5.523, 8.262, 0.0], [-5.523, 8.262, 0.0], [0.0, 0.0, 38.4]], "symbols": "Si Si Zr Zr Si Si Si Si Zr Zr Si Si Si Si Zr Zr Si Si Si Si Zr Zr Si Si Si Si Zr Zr Si Si Si Si Zr Zr Si Si Si Si Zr Zr Si Si Si Si Zr Zr Si Si Si Si Zr Zr Si Si Si Si Zr Zr Si Si Si Si Zr Zr Si Si Si Si Zr Zr Si Si Pd Pd Pd Pd Pd Pd Pd Pd Pd Pd Pd Pd Pd Pd Pd Pd Pd Pd Pd Pd Pd Pd Pd Pd Pd Pd Pd Pd Pd Pd Pd Pd Pd Pd Pd Pd Pd Pd Pd Pd Pd Pd Pd Pd Pd Pd Pd Pd Pd Pd Pd Pd Pd Pd Pd Pd Pd Pd Pd Pd Pd Pd Pd Pd Pd Pd Pd Pd Pd Pd Pd Pd", "substrate_atoms": 72, "positions_from_the_learned_potential_A": [[0.0, 13.19, 7.56], [0.0, 9.34, 8.03], [-3.68, 6.7, 8.63], [1.84, 11.4, 8.79], [1.84, 8.65, 9.5], [0.0, 13.38, 9.88], [-0.0, 11.18, 10.8], [-3.68, 7.77, 11.23], [1.84, 13.32, 11.89], [1.84, 9.7, 12.16], [0.0, 15.24, 12.83], [0.0, 11.8, 13.17], [-0.0, 9.6, 14.13], [-3.68, 6.16, 14.47], [1.84, 11.71, 15.14], [-0.01, 16.34, 15.42], [0.01, 13.64, 16.14], [-0.02, 10.19, 16.39], [-3.68, 7.99, 17.4], [1.84, 12.84, 17.78], [1.84, 10.13, 18.2], [0.02, 14.73, 18.8], [-0.0, 11.88, 19.38], [0.23, 8.65, 19.86], [1.84, 4.93, 7.56], [-3.68, 9.34, 8.03], [3.68, 6.7, 8.63], [-1.84, 11.4, 8.79], [-1.84, 8.65, 9.5], [1.84, 5.12, 9.88], [1.84, 2.92, 10.8], [3.68, 7.77, 11.23], [-1.84, 13.32, 11.89], [-1.84, 9.7, 12.16], [1.84, 6.97, 12.83], [1.84, 3.53, 13.17], [-3.68, 9.6, 14.13], [3.68, 6.16, 14.47], [-1.84, 11.71, 15.14], [1.84, 8.07, 15.44], [1.84, 5.36, 16.11], [-3.69, 10.2, 16.44], [3.67, 8.04, 17.53], [-1.81, 12.8, 17.79], [-1.83, 10.03, 18.32], [1.84, 6.4, 18.7], [1.84, 3.7, 19.19], [-3.6, 8.49, 19.65], [-1.84, 4.93, 7.56], [3.68, 9.34, 8.03], [0.0, 6.7, 8.63], [-0.0, 3.14, 8.79], [0.0, 0.39, 9.5], [-1.84, 5.12, 9.88], [-1.84, 2.92, 10.8], [0.0, 7.77, 11.23], [0.0, 5.05, 11.89], [-0.0, 1.44, 12.16], [-1.84, 6.97, 12.83], [-1.84, 3.53, 13.17], [3.68, 9.6, 14.13], [-0.0, 6.16, 14.47], [-0.0, 3.44, 15.14], [-1.83, 8.08, 15.42], [-1.84, 5.37, 16.13], [3.71, 10.19, 16.4], [0.01, 8.04, 17.52], [-0.02, 4.52, 17.78], [-0.01, 1.75, 18.34], [-1.86, 6.45, 18.76], [-1.85, 3.64, 19.35], [3.38, 8.64, 19.86], [0.39, 11.62, 30.84], [-0.99, 13.0, 28.93], [0.39, 11.62, 27.0], [-1.0, 12.97, 25.09], [0.43, 11.63, 23.05], [-0.99, 13.08, 21.11], [-2.37, 8.87, 30.84], [-3.75, 10.24, 28.93], [-2.37, 8.87, 27.0], [-3.75, 10.25, 25.05], [-2.41, 8.91, 23.1], [-3.74, 10.36, 20.95], [0.39, 8.87, 30.84], [-0.99, 10.24, 28.93], [0.39, 8.87, 27.0], [-0.99, 10.26, 25.05], [0.37, 8.91, 23.12], [-0.99, 10.33, 21.04], [3.15, 8.87, 30.84], [1.77, 10.24, 28.93], [3.15, 8.87, 27.0], [1.77, 10.26, 25.04], [3.18, 8.91, 23.12], [1.79, 10.22, 21.02], [-2.37, 6.11, 30.84], [-3.75, 7.49, 28.93], [-2.37, 6.11, 27.0], [-3.75, 7.5, 25.07], [-2.36, 6.04, 23.21], [-3.78, 7.15, 21.33], [0.39, 6.11, 30.84], [-0.99, 7.49, 28.93], [0.39, 6.11, 27.0], [-0.99, 7.51, 25.07], [0.39, 6.12, 23.18], [-1.09, 7.47, 21.25], [3.15, 6.11, 30.84], [1.77, 7.49, 28.93], [3.15, 6.11, 27.0], [1.77, 7.52, 25.07], [3.16, 6.11, 23.19], [1.78, 7.48, 21.22], [3.15, 11.62, 30.84], [1.77, 13.0, 28.93], [3.15, 11.62, 27.0], [1.78, 12.96, 25.09], [3.15, 11.64, 23.05], [1.81, 12.87, 20.68], [0.39, 3.36, 30.84], [-0.99, 4.74, 28.93], [0.39, 3.36, 27.0], [-0.98, 4.71, 25.08], [0.4, 3.37, 23.08], [-0.93, 4.84, 21.11], [-2.37, 11.62, 30.84], [1.77, 4.74, 28.93], [-2.37, 11.62, 27.0], [1.77, 4.73, 25.07], [-2.36, 11.63, 23.08], [1.79, 4.85, 21.18], [0.39, 0.6, 30.84], [-0.99, 1.98, 28.93], [0.39, 0.6, 27.0], [-0.98, 2.0, 25.05], [0.43, 0.65, 23.1], [-0.96, 2.07, 21.03], [0.39, 14.38, 30.84], [4.53, 7.49, 28.93], [0.39, 14.38, 27.0], [4.54, 7.51, 25.07], [0.38, 14.3, 23.23], [4.62, 7.44, 21.29]], "relaxed_positions_A": [[0.0, 13.19, 7.56], [0.0, 9.34, 8.03], [-3.68, 6.7, 8.63], [1.84, 11.4, 8.79], [1.84, 8.65, 9.5], [0.0, 13.38, 9.88], [-0.0, 11.18, 10.8], [-3.68, 7.77, 11.23], [1.84, 13.32, 11.89], [1.84, 9.7, 12.16], [0.0, 15.24, 12.83], [0.0, 11.8, 13.17], [0.0, 9.6, 14.13], [-3.68, 6.16, 14.47], [1.84, 11.7, 15.15], [-0.02, 16.34, 15.44], [-0.01, 13.63, 16.15], [-0.02, 10.18, 16.43], [-3.69, 7.97, 17.46], [1.84, 12.91, 17.65], [1.84, 10.16, 18.29], [-0.02, 14.73, 18.79], [-0.29, 11.87, 19.44], [0.2, 8.66, 19.9], [1.84, 4.93, 7.56], [-3.68, 9.34, 8.03], [3.68, 6.7, 8.63], [-1.84, 11.4, 8.79], [-1.84, 8.65, 9.5], [1.84, 5.12, 9.88], [1.84, 2.92, 10.8], [3.68, 7.77, 11.23], [-1.84, 13.32, 11.89], [-1.84, 9.7, 12.16], [1.84, 6.97, 12.83], [1.84, 3.53, 13.17], [-3.68, 9.6, 14.13], [3.68, 6.16, 14.47], [-1.85, 11.7, 15.14], [1.84, 8.08, 15.45], [1.84, 5.37, 16.09], [-3.69, 10.16, 16.42], [3.66, 8.05, 17.56], [-1.86, 12.77, 17.77], [-1.88, 9.98, 18.35], [1.84, 6.4, 18.73], [1.84, 3.71, 19.25], [-3.67, 8.43, 19.78], [-1.84, 4.93, 7.56], [3.68, 9.34, 8.03], [0.0, 6.7, 8.63], [-0.0, 3.14, 8.79], [0.0, 0.39, 9.5], [-1.84, 5.12, 9.88], [-1.84, 2.92, 10.8], [0.0, 7.77, 11.23], [0.0, 5.05, 11.89], [-0.0, 1.44, 12.16], [-1.84, 6.97, 12.83], [-1.84, 3.53, 13.17], [3.68, 9.6, 14.13], [0.0, 6.16, 14.47], [0.0, 3.44, 15.13], [-1.83, 8.08, 15.44], [-1.83, 5.37, 16.14], [3.7, 10.18, 16.43], [0.02, 8.05, 17.56], [0.01, 4.51, 17.76], [0.03, 1.71, 18.35], [-1.83, 6.47, 18.78], [-1.57, 3.62, 19.42], [3.44, 8.65, 19.9], [0.42, 11.67, 30.96], [-0.96, 13.04, 29.04], [0.42, 11.67, 27.11], [-0.98, 13.02, 25.18], [0.45, 11.68, 23.15], [-0.91, 13.15, 21.24], [-2.34, 8.91, 30.96], [-3.72, 10.29, 29.04], [-2.34, 8.91, 27.11], [-3.72, 10.3, 25.16], [-2.4, 8.94, 23.16], [-3.72, 10.37, 20.99], [0.42, 8.91, 30.96], [-0.96, 10.29, 29.04], [0.42, 8.91, 27.11], [-0.97, 10.3, 25.15], [0.39, 8.93, 23.22], [-0.95, 10.34, 21.14], [3.18, 8.91, 30.96], [1.8, 10.29, 29.04], [3.18, 8.91, 27.11], [1.8, 10.29, 25.15], [3.21, 8.93, 23.22], [1.8, 10.17, 21.13], [-2.34, 6.16, 30.96], [-3.72, 7.53, 29.04], [-2.34, 6.16, 27.11], [-3.72, 7.56, 25.19], [-2.35, 6.12, 23.35], [-3.73, 6.76, 21.23], [0.42, 6.16, 30.96], [-0.96, 7.53, 29.04], [0.42, 6.16, 27.11], [-0.96, 7.56, 25.18], [0.4, 6.16, 23.23], [-1.13, 7.52, 21.32], [3.18, 6.16, 30.96], [1.8, 7.53, 29.04], [3.18, 6.16, 27.11], [1.8, 7.54, 25.17], [3.2, 6.16, 23.23], [1.81, 7.51, 21.24], [3.18, 11.67, 30.96], [1.8, 13.04, 29.04], [3.18, 11.67, 27.11], [1.8, 13.0, 25.21], [3.15, 11.68, 23.14], [1.83, 12.66, 20.07], [0.42, 3.4, 30.96], [-0.96, 4.78, 29.04], [0.42, 3.4, 27.11], [-0.95, 4.75, 25.18], [0.42, 3.4, 23.16], [-1.0, 4.9, 21.24], [-2.34, 11.67, 30.96], [1.8, 4.78, 29.04], [-2.34, 11.67, 27.11], [1.8, 4.78, 25.15], [-2.34, 11.66, 23.16], [1.8, 4.88, 21.24], [0.42, 0.65, 30.96], [-0.96, 2.03, 29.04], [0.42, 0.65, 27.11], [-0.96, 2.04, 25.15], [0.48, 0.68, 23.16], [-0.96, 2.08, 21.14], [0.42, 14.42, 30.96], [4.56, 7.53, 29.04], [0.42, 14.42, 27.11], [4.56, 7.56, 25.18], [0.43, 14.38, 23.35], [4.72, 7.5, 21.33]], "largest_force_eV_per_A": 0.036}, "notes_on_the_results": {"warnings": ["The joined cell has rearranged, moving an atom of Pd in Pd by 1.3 Å, and another search could end elsewhere."]}, "run_times": ["structure search with the learned potential PET-MAD and D3 (144 atoms): 189 s on 16 vCPUs (AMD EPYC).", "r²SCAN+rVV10 relaxation of a slab in our DFT code, 3 runs (72 to 144 atoms): 58 to 1,121 s each on 16 vCPUs (AMD EPYC, Intel Xeon).", "r²SCAN+rVV10 single point of a slab in our DFT code, 3 runs (72 to 144 atoms): 50 to 537 s each on 16 vCPUs (AMD EPYC, Intel Xeon)."]}